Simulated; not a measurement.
{"formula": "KSbO3", "space_group": "R-3", "property": "elastic stiffness", "method": {"name": "r²SCAN, from the stresses under strains of about 1% with the atoms relaxed, at 0 K", "program": "dft", "known_error": "In our tests of r²SCAN on semiconductors and insulators without moments, the bulk modulus was typically 6% from the measured one (167 crystals), and the shear modulus 4%, mostly too high (57)."}, "notes": ["The constants are the independent ones, in Voigt's notation, with x along a and y in the plane of a and b.", "The first three moduli are a polycrystal's, as Hill's means of Reuss's and Voigt's bounds, and they give the sound speeds and the Debye temperature. The hydrostatic bulk modulus is a single crystal's, in the limit of zero pressure. The minimum conductivity is Cahill's estimate of what vibrations alone would carry in the same solid fully disordered, at high temperature, and isn't the crystal's.", "An elastically stable crystal can still have unstable vibrations.", "The values leave out spin–orbit coupling.", "The remaining notes are on the crystal's structure and ground state.", "A real form can lie above another if it is made at high pressure or temperature. DFT can also misrank two forms, as r²SCAN puts rutile above anatase, and hcp Co above bcc.", "The gap in r²SCAN is typically 20 to 30% too narrow, by our tests."], "caution": "The crystal's structure or ground state is in some doubt; see the notes after the results.", "values": {"bulk_modulus_GPa": 76.8, "shear_modulus_GPa": 36.9, "young_modulus_GPa": 95.4, "poisson_ratio": 0.29, "elastically_stable": true, "elastic_constants_GPa": {"C11": 182, "C12": 85.3, "C13": 29.6, "C33": 96.5, "C44": 25.7, "C14": 5.4, "C15": 9.5}, "density_g_per_cm3": 4.5, "hydrostatic_bulk_modulus_GPa": 70.3, "bulk_modulus_bounds_GPa": [70.3, 83.3], "shear_modulus_bounds_GPa": [32.7, 41.0], "universal_anisotropy_index": 1.5, "bulk_over_shear_modulus": 2.08, "young_moduli_along_x_y_z_GPa": [130, 130, 89.9], "linear_compressibilities_along_x_y_z_per_TPa": [2.78, 2.78, 8.66], "longitudinal_sound_speed_km_per_s": 5.29, "transverse_sound_speed_km_per_s": 2.86, "mean_sound_speed_km_per_s": 3.19, "debye_temperature_K": 382, "minimum_lattice_thermal_conductivity_W_per_m_K": 0.99}, "structure": {"cell": {"a": 5.397, "c": 18.313}, "sites": [["K", "6c", 0, 0, 0.1416], ["Sb", "6c", 0, 0, 0.336], ["O", "18f", 0.0049, 0.4, 0.9379]], "relaxed_in": "r²SCAN", "starting_structure": "a calculated one from the Materials Project"}, "ground_state": {"method": "r²SCAN", "program": "dft", "energy_above_hull_meV_per_atom": 6, "magnetic_order": "none"}, "notes_on_the_results": {"notes": ["The remaining notes are on the crystal's structure and ground state.", "The crystal lies 6 meV per atom above another structure of this formula, a measured one (COD 1011292) in space group Pn-3."]}, "run_times": {"this_property": ["r²SCAN relaxation in a fixed cell for the elastic constants, 5 runs (10 atoms, 162 k-points): from 9 s (1 step) to 47 s (5 steps) on 4 vCPUs, summing to 2.3 min."]}}